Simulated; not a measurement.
{"formula": "Ba4TiSb4", "space_group": "P4_2/nmc", "property": "point defect", "of": {"defect": "O on Sb's site"}, "method": {"name": "HSE06 supercell at one k-point, with the atoms held where r²SCAN+rVV10 left them after a search in PBEsol, and corrected for its size", "program": "VASP 6.6.1, with our DFT code for the band gap and the permittivities, and pydefect 0.10.1 for the correction"}, "notes": ["Charges from +1 to −1 were calculated, in a supercell of 54 atoms whose images lie 10.0 Å apart. There, at one mean-value k-point, away from Γ, VASP relaxed eleven defect structures with PBEsol, and then, with r²SCAN+rVV10, the best at each charge that the defect held. A relaxation stops, often at its first step in the second functional, once it is predicted to gain under 4 meV more in the first or 8 meV in the second, and that gain is counted. One that runs out of steps may have up to 50 meV left. The size correction (after Kumagai and Oba) uses a static permittivity of 16.5 to 17.0 by axis.", "Only the nearest neighbours are listed, so longer bonds may be left out.", "The remaining notes are on the crystal's structure and ground state.", "Without spin–orbit coupling, a narrow gap in r²SCAN+rVV10 of a compound of Sb, Te, Hg or Tl can be too wide as well as too narrow.", "With spin–orbit coupling a gap in r²SCAN+rVV10 is usually too narrow, so it needn't be nearer the real one than the gap without."], "caution": "Some of these results are doubtful; see the notes after them.", "structure": {"origin_choice": 2, "cell": {"a": 9.975, "c": 7.267}, "sites": [["Ba", "8g", 0.25, 0.0228, 0.5653], ["Ti", "2a", 0.75, 0.25, 0.75], ["Sb", "8g", 0.25, 0.5249, 0.0484]], "relaxed_in": "r²SCAN+rVV10", "starting_structure": "a calculated one from the Alexandria database"}, "values": {"host_band_gap_eV": 1.09, "stable_charges": [1, 0], "transition_levels": [{"charges": "+1/0", "above_valence_band_eV": 0.97, "below_conduction_band_eV": 0.12}]}, "ground_state": {"method": "r²SCAN+rVV10", "program": "our DFT code", "energy_above_hull_meV_per_atom": 17, "magnetic_order": "none"}, "notes_on_the_results": {"notes": ["VASP then ran HSE06 on three of the defect's structures and on the perfect cell, with the atoms held. Those are the states that were stable in r²SCAN or might become so, and the hybrid hasn't tested any other charge. The valence-band top is the perfect cell's highest level, moved by r²SCAN's step from its k-point to the true top, and the gap of 1.1 eV is HSE06's by our DFT code. These values leave out spin–orbit coupling, which narrows the ground state's gap by 0.15 eV.", "As the Fermi level rises through the gap, the defect's charge goes from +1 to 0. (+1/0) lies 0.97 eV above the valence-band top and 0.12 eV below the conduction-band bottom. No negative state was found to be stable in the gap (though the crossing (0/−1) lies only 0.01 eV inside the conduction band).", "Counting from the valence-band top, the study from r²SCAN+rVV10's energies, in the same gap, has (+1/0) at 0.93 eV.", "At a charge of +1, it has 1 Ti at 1.76 Å and 2 Ba at 2.82 to 2.85 Å, where Sb had 1 Ti at 2.68 Å and 5 Ba at 3.54 to 3.62 Å (of which 3 Ba are now 3.95 to 4.83 Å away), and lies 1.3 Å off the site. At a charge of 0, with one unpaired electron and 72% of the atoms' spin on one Ti, it has 1 Ti at 1.76 Å and 2 Ba at 2.85 Å, where Sb had 1 Ti at 2.68 Å and 5 Ba at 3.54 to 3.62 Å (of which 3 Ba are now 3.84 to 4.71 Å away), and lies 1.3 Å off the site.", "At a charge of −1 the extra electrons spread widely from each of the search's usual starting structures that settled in PBEsol, whose conduction band lies too low. So three distorted starting structures were relaxed again at a k-point where that band lies 0.11 eV higher. None gave a settled structure with those electrons localised in the gap. A DX centre isn't ruled out.", "The remaining notes are on the crystal's structure and ground state.", "Another structure of this formula, one built by analogy with a form of Ba₄TiAs₄, in space group P-43n, lies 17 meV per atom below the crystal."], "on_the_method": {"known_error": "Twenty donors' levels were 0.13 eV from measured ones on average, but the eight deeper than 0.1 eV were 0.3 off and the worst 1.2."}}, "run_times": {"this_property": ["Our DFT code, r²SCAN single point, 2 runs (18 atoms): 16 s (16 k-points) and 27 s (54 k-points) on 4 vCPUs (AMD EPYC).", "Our DFT code, r²SCAN single point with band energies, 3 runs (18 atoms, 54 k-points): from 12 s (bands at 9 k-points) to 19 s (bands at 38 k-points) on 16 vCPUs (AMD EPYC), summing to 43 s.", "Our DFT code, HSE06 single point with band energies (18 atoms, 36 k-points, bands at 5 k-points): 5.9 min on 32 vCPUs (Intel Xeon).", "Our DFT code, r²SCAN single point with band energies (18 atoms, 36 k-points, bands at 4 k-points): 32 s on 4 vCPUs (Intel Xeon).", "Our DFT code, r²SCAN DFPT Γ-point phonons, permittivity and Born charges with their ground state (18 atoms, 54 k-points, further k-points of its own for the field's response): 1.8 min on 16 vCPUs (AMD EPYC).", "pydefect, finite-size charge corrections, 13 runs: 2 to 3 s each on 4 vCPUs, summing to 28 s.", "Its runs, timed or not, include those on the perfect crystal, and the semilocal search for the defect's structures."]}}